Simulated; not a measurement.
{"formula": "Cr3Co2Ga2", "space_group": "R3m", "property": "magnetic ground state among collinear orders", "method": {"name": "r²SCAN", "program": "dft", "known_error": "On metals of V to Ni other than oxides and halides in our tests, it told rightly whether a magnet has a net moment or is an antiferromagnet in 82 of 96, made strong magnets' net moments 14% too large on average, and gave moments to 13 of 22 that have no magnetic order. Its competing phases and elements may have used any of our builds. Put on one zero, their energies agreed within 0.13 meV per atom in nine of ten, but about one magnetic run in fifty ended in another state."}, "notes": ["The moments are spins alone, and a site's is that within a sphere whose radius is about 0.4 of its atom's shortest bond.", "A label such as Cr1 counts that element's sites, in the structure's order.", "r²SCAN puts the magnetic metals Cr, Fe and Co too low in energy beside many of their compounds, so one that has been made can seem unstable, most of all where that element is among its competing phases.", "Plain r²SCAN's moments in the antiferromagnetic metals that we tested were about right where the measured ones are large, but 1 to 2 μB too high where those are about 2 μB or less. Plain r²SCAN also gives moments, small or large, to many metals that have no magnetic order.", "r²SCAN's large moments on Cr made several metals' volumes over 5% too large in our tests."], "caution": "Some of these results are doubtful; see the notes after them.", "structure": {"cell": {"a": 4.093, "c": 18.027}, "sites": [["Cr", "3a", 0, 0, 0], ["Cr", "3a", 0, 0, 0.2768], ["Cr", "3a", 0, 0, 0.5703], ["Co", "3a", 0, 0, 0.1387], ["Co", "3a", 0, 0, 0.711], ["Ga", "3a", 0, 0, 0.4196], ["Ga", "3a", 0, 0, 0.8501]], "relaxed_in": "r²SCAN", "starting_structure": "a calculated one from the Open Quantum Materials Database"}, "values": {"magnetic_order": "antiferromagnetic", "kind_of_order_is_decided_in_this_method": false, "net_moment_μB_per_formula_unit": 0.0, "site_moments_μB": {"Cr1": [2.5, -2.5], "Cr2": [2.29, -2.29], "Cr3": [2.64, -2.64], "Co1": [0.68, -0.68], "Co2": [1.32, -1.32]}, "list_of_orders": [{"order": "spins opposed in all of the Cr2–Cr3 pairs at 2.50 Å, all of the Co1–Cr1 pairs at 2.50 Å and none of the Co2–Cr1 pairs at 2.52 Å (1.3 μB on Co)", "energy_meV_per_magnetic_atom": 0}, {"order": "the ground state's order (spins opposed in all of the Cr2–Cr3 pairs at 2.50 Å, none of the Co1–Cr1 pairs at 2.50 Å and none of the Co2–Cr1 pairs at 2.52 Å)", "energy_meV_per_magnetic_atom": 6.1}, {"order": "spins opposed in 2/3 of the Cr2–Cr3 pairs at 2.50 Å, none of the Co1–Cr1 pairs at 2.50 Å and 1/3 of the Co2–Cr1 pairs at 2.52 Å", "energy_meV_per_magnetic_atom": 159}]}, "ground_state": {"method": "r²SCAN", "program": "dft", "energy_above_hull_meV_per_atom": 71}, "notes_on_the_results": {"notes": ["By their coarse meshes of k-points, the list's energies can be several meV off.", "The magnetic order is undecided, since the lowest states are too close to rank with confidence. One of them has a net moment of 3.2 μB per formula unit, and the values are for another. Spins are opposed in all of the Cr2–Cr3 pairs at 2.47 Å and in none of the Co1–Cr2 pairs at 2.49 Å.", "This is the lowest state found from 41 collinear starts. The list's distances and energies, per Cr or Co atom, are from rougher runs with fewer k-points, on the structure relaxed from parallel spins. With the two compared states relaxed and with the full k-points, this state lies 3.9 meV per Cr or Co atom below the state that parallel spins led to. The order that is lowest in the list ends 3.9 meV per Cr or Co atom above this one. Some spins of a parallel start turned over by themselves, so there is no relaxed parallel state to compare with. The list leaves out further states, from +161 up."]}}